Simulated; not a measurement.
{"property": "binding of a point defect to a dislocation", "host": "AlSb", "host_structure": "zinc-blende", "dislocation": "30° Shockley partial", "burgers_vector": "1/6⟨112⟩, 2.52 Å long", "line": "⟨110⟩", "glide_plane": "{111}", "core": "Sb core", "form": "glide set, with its core atoms paired along the line", "defect": "Cd in place of Al", "series": ["Substitutes for Al, and its vacancy, at the 30° Shockley partial (Sb core) in AlSb, by defect", "Cd in place of Al at the dislocations of AlSb, by dislocation"], "definition": "The defect's energy in the perfect crystal less that at its best place found at the core, each over the same cell without it, so that a positive value means attraction. The defect is defined by the atoms added and removed, and may take any shape. The main value has the Fermi level at the middle of each method's own gap, and on each side the charge that HSE06 makes stable there, among those found. The cores' own bands keep their filling.", "cell": "A periodic cell of 576 atoms, 17.5 Å long along the line, has two straight dislocations of opposite sign, joined by a ribbon of intrinsic stacking fault. Each lies 21 Å from the nearest other, and the cell was strained to cancel its mean stress, except along the line. The two cores are chemically unlike, and can carry opposite charges, which shifts each one's electrostatic potential. One dislocation takes the defect.", "method": "Plane-wave PAW DFT in our DFT code, at 0 K, with no vibrations or spin–orbit coupling. Every run has a cutoff of 330 eV (the middle of its fade, and below the program's default for many elements), with our DFT code's larger frozen core for Sb, and Gaussian smearing of 0.01 eV. r²SCAN relaxed the structures, at its own lattice. The values in HSE06 and a dielectric-dependent r²SCAN hybrid (9.7% exact exchange, which is 1/ε∞ in r²SCAN) are single points on those. Each supercell's energy follows our DFT code's search for lower electronic states, magnetic ones included. The reference is a perfect supercell of 576 atoms with the same length along the line. Forces are under 0.02 eV/Å, at the k-point (¼, ¼, ¼). Charged cells have Kumagai and Oba's correction, with r²SCAN's static permittivity (a mean of 11.6), and the two cells are aligned by the potential at the atoms farthest from the cores. A charge counts only where our own test finds its carriers bound to the defect, and not spread through the cell or along a core. A carrier that only a hybrid's own relaxation would trap is missed.", "search": "At the core the learned potential PET-MAD made 68 relaxations, from unlike sites and from random leaps. At each charge of the main search another learned potential relaxed 48 starts. DFT relaxed 25 structures: the lowest of those and some sites picked for their strain or bonding, and at other charges its own lowest and some with a bond opened. The perfect crystal was searched likewise, with 4 in DFT.", "known_errors": "This kind of calculation missed its small check against measurements. In Si, r²SCAN binds neutral O 44% and neutral B 90% more strongly than measured, and neutral Au 53% more weakly, though measurements average over sites. A weaker check of sites, mostly against images of nitride alloys, passed with 9 of 10: in eight cases in GaN, AlN and diamond (four from one experiment) r²SCAN puts the solute on the observed side of the core, as its size alone would, and in GaN it picks the dislocation that gathers more Al, but not the one that gathers more Mg. Binding energies in other hosts, and the charge levels, are unchecked. In 15 repeats, a cell with 1.8 times the atoms changed r²SCAN's binding by 0.025 eV (3%) on average, and by up to 0.08 eV (20%) for a charged dopant in GaAs. In 5, a longer line changed it by 0.016 eV (1%) on average. In 29 random cases, two searches from different seeds, one twice as wide and neither with exchanges of atoms, gave main values within 0.05 eV in 25. For a vacancy and an interstitial in SiC they differed by 0.6 and 0.7 eV (19 and 66%). In 6 cases the energy at some charge differed by over 0.1 eV, so the other charges and the levels are less sure. On 67 bindings in 14 semiconductors, r²SCAN in VASP differed by 0.024 eV (2%) on average, and at most by 0.18 eV (43%), for Cu in InP. That leaves out five in which VASP ended in another spin state, and those in which it gave no value. In 58 tests of r²SCAN, PBEsol and RPBE on small cells, these settings gave forces within 0.5% of those at 600 eV with the default cores.", "doubts": ["A charged defect's binding here includes the electrostatic potential of a charged line, which depends on the distance to the other core, and in a real crystal on its screening."], "charge": {"at_the_core": -1, "in_the_perfect_crystal": -1}, "binding_energy_eV": {"r²SCAN": 0.43, "HSE06": 0.45, "dielectric-dependent r²SCAN hybrid": 0.45}, "agreement": "All find attraction. They span 0.02 eV, or 5% of their mean size.", "by_charge": {"+1": {"r²SCAN at the core": "leaves holes in a band", "r²SCAN in the perfect crystal": "leaves holes in a band"}, "0": {"r²SCAN at the core": "leaves holes in a band", "r²SCAN in the perfect crystal": "leaves holes in a band"}, "−1": {"r²SCAN at the core": "4 Sb at 2.79–2.84 Å, 0.0 μB", "r²SCAN in the perfect crystal": "4 Sb at 2.77 Å, 0.0 μB", "binding_eV": {"r²SCAN": 0.43, "HSE06": 0.45}}, "−2": {"r²SCAN at the core": "4 Sb at 2.77–2.85 Å, 1.0 μB, but not stable while the clean core is neutral, so the core itself may hold these carriers", "r²SCAN in the perfect crystal": "not calculated"}, "−3": {"r²SCAN at the core": "4 Sb at 2.77–2.85 Å, 0.0 μB, but not stable while the clean core is neutral, so the core itself may hold these carriers", "r²SCAN in the perfect crystal": "not calculated"}}, "charge_levels": {"about": "Transitions between the charges that count, in eV above the perfect crystal's valence edge, so with no shallow, hydrogen-like ones. HSE06 has only the charges that r²SCAN makes stable in or near its gap, at the core or in the crystal. The core's are given only within the window in which the clean core stays neutral, as judged by the clean array's bands and by opening a bond to trap two carriers.", "r²SCAN": {"crystal's_gap": 1.52, "in_the_perfect_crystal": "none found", "window": [0.14, 0.78], "at_the_core": "none found", "binding_eV_with_the_Fermi_level_at_the_window's_ends": [0.43, 0.43]}, "HSE06": {"crystal's_gap": 1.79, "in_the_perfect_crystal": "none found", "window": [0.14, 1.01], "at_the_core": "none found", "binding_eV_with_the_Fermi_level_at_the_window's_ends": [0.45, 0.45]}}, "by_place": {"about": "r²SCAN's binding at each unlike place that it relaxed, with the charge −1 there and in the perfect crystal.", "columns": ["x from the core's middle (Å)", "y", "the clean site's volume (% over the crystal's)", "nearest atoms", "binding (eV)"], "rows": [[-2.4, 0.1, 6.5, "4 Sb at 2.79–2.84 Å", 0.43], [2.1, 0.0, 7.0, "4 Sb at 2.79–2.83 Å", 0.43], [0.5, 3.5, 5.0, "4 Sb at 2.77–2.85 Å", 0.41], [0.5, 3.5, 3.2, "4 Sb at 2.77–2.85 Å", 0.4], [0.5, 3.5, 3.2, "4 Sb at 2.77–2.85 Å", 0.39], [2.4, 0.1, -0.9, "4 Sb at 2.76–2.79 Å", 0.19], [-9.6, 10.8, 0.1, "4 Sb at 2.77–2.78 Å", -0.01, "between the dislocations"], [1.2, -7.4, -2.6, "4 Sb at 2.74–2.76 Å", -0.08]]}, "structures_in_r²SCAN": {"about": "Of the main states. Atoms are given in Å from the guest, with z along the line, and at the core y normal to {111}. The crystal's nearest neighbours are 2.68 Å apart. A Löwdin charge depends on its basis, and suits only a comparison of the two places.", "clean_core": {"period_ang": 8.74, "in_8.74_ang_of_line": {"rings_of_3_4_5_or_7_atoms": {"5": 3}, "atoms_without_their_four_usual_neighbours": {"Sb bonded to 3 Al and 1 Sb": 2}}, "shortest_and_longest_bonds_ang": {"Al–Sb": [2.63, 2.77], "Sb–Sb": [2.93, 2.93]}, "least_and_greatest_bond_angle_deg": [92, 124]}, "at_the_core": {"ang_from_the_core's_middle": 2.4, "side": "level with its middle", "clean_site's_Voronoi_volume_percent_over_the_crystal's": 6.5, "clean_site's_neighbours": {"Sb": 4}, "electron's_potential_energy_at_the_clean_site_over_the_far_atoms'_eV": -0.36, "nearest_atoms": "4 Sb at 2.79–2.84 Å", "ang_off_its_site": 0.05, "host_atoms_that_moved_over_0.3_bonds": 0, "Lowdin_charge_e": 1.19, "moment_added_to_the_cell_muB": 0.0, "charge_correction_eV": 0.06, "atoms": ["Cd 0.00 0.00 0.00", "Sb 0.37 2.70 0.60", "Sb -1.25 -0.98 2.30", "Sb -1.48 -1.01 -2.16", "Sb 2.33 -1.18 -1.10", "Al -0.95 3.52 -1.58", "Al -0.15 -0.04 -4.21", "Al -3.89 -0.03 -2.00", "Al 2.26 -3.76 -0.45", "Al -3.72 -0.05 2.39", "Al -1.46 -3.63 2.13", "Al -0.20 -0.02 4.56", "Sb -0.27 -4.56 -0.13", "Al -1.53 -3.66 -2.29", "Al -0.95 3.55 2.74", "Sb 0.31 2.59 -3.78", "Al 2.92 3.46 0.92", "Sb -3.52 2.63 -1.69", "Sb 2.23 -1.18 -3.99", "Al 4.69 -0.07 -0.81"]}, "in_the_perfect_crystal": {"nearest_atoms": "4 Sb at 2.77 Å", "ang_off_its_site": 0.0, "host_atoms_that_moved_over_0.3_bonds": 0, "Lowdin_charge_e": 1.2, "moment_added_to_the_cell_muB": 0.0, "charge_correction_eV": 0.06, "atoms": ["Cd 0.00 0.00 0.00", "Sb 1.31 -0.93 -2.26", "Sb 1.31 -0.93 2.26", "Sb -2.62 -0.93 0.00", "Sb 0.00 2.77 0.00", "Al 0.03 -0.02 -4.37", "Al 0.03 -0.02 4.38", "Al -2.55 -3.56 0.00", "Al -3.81 -0.02 -2.17", "Al -1.25 3.60 -2.17", "Al -3.81 -0.02 2.17", "Al -1.25 3.60 2.17", "Al 2.51 3.59 0.00", "Al 1.28 -3.56 -2.21", "Al 1.28 -3.56 2.21", "Al 3.79 -0.02 -2.21", "Al 3.79 -0.02 2.21"]}}, "run_times": ["r²SCAN relaxation of the host alone in the dipole's cell, with a search for lower electronic states, in our DFT code (576 atoms): 37 s on one H100.", "a search of a defect's sites and shapes, with the learned potential PET-MAD, 2 runs (576 atoms): 196 to 214 s each on 16 vCPUs (Intel Xeon).", "r²SCAN relaxation of the defect in the dipole's cell, with a search for lower electronic states, in our DFT code, 25 runs (576 atoms): 34 to 107 s each on one H100.", "relaxations with a learned potential, and not DFT, 8 runs (576 atoms): 3 to 7 s each on one shared H100.", "r²SCAN relaxation of the host after the guest has left, in the dipole's cell, with a search for lower electronic states, in our DFT code (576 atoms): 51 s on one H100.", "HSE06 single point of the defect in the dipole's cell, with a search for lower electronic states, in our DFT code, 3 runs (576 atoms): 70 to 75 s each on one H100.", "HSE06 single point of the host alone in the dipole's cell, with a search for lower electronic states, in our DFT code (576 atoms): 66 s on one H100.", "r²SCAN relaxation of carriers that the clean core traps, in the dipole's cell, with a search for lower electronic states, in our DFT code, 2 runs (576 atoms): 40 to 42 s each on one H100.", "HSE06 single point of carriers that the clean core traps, in the dipole's cell, with a search for lower electronic states, in our DFT code (576 atoms): 70 s on one H100.", "dielectric-dependent r²SCAN hybrid single point of the defect in the dipole's cell, with a search for lower electronic states, in our DFT code (576 atoms): 95 s on one H100.", "dielectric-dependent r²SCAN hybrid single point of the host alone in the dipole's cell, with a search for lower electronic states, in our DFT code (576 atoms): 89 s on one H100.", "r²SCAN relaxation of the host alone in the perfect supercell, with a search for lower electronic states, in our DFT code (576 atoms): 31 s on one H100.", "r²SCAN relaxation of the defect in the perfect supercell, with a search for lower electronic states, in our DFT code, 4 runs (576 atoms): 36 to 65 s each on one H100.", "HSE06 single point of the defect in the perfect supercell, with a search for lower electronic states, in our DFT code (576 atoms): 75 s on one H100.", "HSE06 single point of the host alone in the perfect supercell, with a search for lower electronic states, in our DFT code (576 atoms): 67 s on one H100.", "dielectric-dependent r²SCAN hybrid single point of the defect in the perfect supercell, with a search for lower electronic states, in our DFT code (576 atoms): 97 s on one H100.", "dielectric-dependent r²SCAN hybrid single point of the host alone in the perfect supercell, with a search for lower electronic states, in our DFT code (576 atoms): 93 s on one H100."]}